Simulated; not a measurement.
{"molecule": "Zn(OiPr)2", "what": "The cross section and rate for the ionisation of diisopropoxozinc by electrons, with its polarisability, in the gas", "formula": "C6H14O2Zn", "ligands": {"OiPr": "isopropoxo"}, "about": "Each species is calculated as one molecule in vacuum, in its lowest form found. Molecules are chosen to fill series, and some have never been made.", "series": ["The ions of M(OiPr)2, in the gas", "The ions of Zn(OiPr)X, in the gas", "The ions of ZnX2, in the gas", "The ions of ZnH₂₋ₙ(OiPr)ₙ, in the gas", "The ions of ZnMe₂₋ₙ(OiPr)ₙ, in the gas", "The ions of ZnEt₂₋ₙ(OiPr)ₙ, in the gas", "The ions of ZnCl₂₋ₙ(OiPr)ₙ, in the gas"], "method": {"structure": "The lowest form found of the neutral, a singlet, from starts that the learned potential OrbMol-v2 proposed. It was relaxed in ωB97X-D3(BJ), in PySCF.", "cross_section": "The binary-encounter-Bethe (BEB) model of Kim and Rudd (Phys. Rev. A 50, 3954), a formula with no fitted constant, on the binding and kinetic energies of Hartree–Fock orbitals from PySCF 2.15.1. Those are in def2-TZVP. The level with the largest share (84%) of the orbital that ωB97X-D3(BJ)'s ion lacks is moved to ωB97M-V's vertical ionisation energy, as is any that lies above that, and the others keep Hartree–Fock's energies, which are often too deep. The rates depend strongly on those levels, so they're rougher than the peak. It's the total over all the ions that a collision gives, but leaves out excitation followed by autoionisation. Orbitals of like energies are listed together. Atoms beyond Ne have that basis uncontracted, and SBKJC core potentials, after Huo and Kim (Chem. Phys. Lett. 319, 576). Ionisation from those cores is left out.", "on_G₀W₀'s_levels": "The same sum, on ωB97X-D3(BJ)'s orbitals in that basis, with their binding energies from PySCF's G₀W₀ (density-fitted, by analytic continuation), and with no level moved. Each estimates a band of the photoelectron spectrum, without spin–orbit coupling, though beyond about 20 eV a real band often breaks up into satellites. Levels that DFT puts deeper than 40 eV only keep DFT's energies, and are marked so. A level's make-up is Löwdin's, in the free atoms' orbitals.", "dipole_and_polarisability": "ωB97M-V without its VV10 term, in PySCF, with all electrons in x2c-TZVPPall and diffuse functions. The polarisability is the electronic part alone, from the dipole in small static fields."}, "checks_against_measurements": ["On 13 measured peak cross sections of main-group molecules (etchants, CO2 and halides of Si, Ga, Ge and Sn), BEB on Hartree–Fock's levels is off by a mean of 1.54 Å² (20.6%), and it misses the limits that were set beforehand (20% in values, 50% in their differences, and 85% of those with the right sign). Its mean signed error is -9.8%, and its largest is 3.71 Å². Its differences between related molecules are 38% off, and 10 of the 11 that are clearly not zero have the right sign. On those 13, BEB on G₀W₀'s levels is off by 22.7%, and misses the limits too. On 7 more (alcohols, oxides of nitrogen and C2H2), which are too few to judge, the two are off by 12.5% and 20.6%, or 16.1% and 19.5% with a rough value for SiMe4.", "The rates, and the cross sections away from the peak, aren't checked.", "On 240 measured photoelectron bands up to 20 eV, of 50 small closed-shell molecules with no metal (matched in order), G₀W₀ is off by a mean of 0.24 eV (1.6%) and at most 1.0 eV, which passes the limit of 3% that was set beforehand. On 58 measured first bands of closed shells, many with heavy atoms, G₀W₀ is off by a mean of 0.15 eV (1.3%) and at most 0.5 eV, which passes the limit of 3% that was set beforehand. Radicals' aren't checked.", "On 16 measured polarisabilities (of hydrides, halides, three metallocenes and OsO4), ωB97M-V is off by a mean of 0.31 Å³ (3.6%), which passes the limit of 6% that was set beforehand, as do its trends. It had no case like this one, so this counts as unchecked."], "vertical_ionisation_energy_eV": {"ωB97M-V": 9.47, "PBE0-D3(BJ)": 9.06, "r²SCAN-D4": 8.7, "B2GP-PLYP-D3(BJ)": 9.56}, "Hartree–Fock_orbitals_[binding_eV,kinetic_eV,electrons]": [[11.2, 59.0, 4, "moved to the ionisation energy"], [11.3, 52.1, 2], [11.7, 51.2, 2], [13.7, 36.9, 8], [14.4, 40.6, 2], [14.5, 51.0, 2], [14.7, 27.2, 4], [16.0, 36.4, 4], [16.3, 45.2, 2], [16.4, 35.6, 2], [17.4, 33.3, 4], [20.5, 136.8, 2], [21.2, 51.9, 2], [22.1, 291.8, 8], [22.5, 169.6, 2], [25.5, 35.2, 4], [28.0, 42.4, 4], [35.3, 68.6, 4], [106.5, 151.1, 6], [158.8, 79.1, 2], [305.8, 436.0, 12], [558.2, 794.5, 4]], "BEB_cross_section_Å²": {"10 eV": 0.102, "12 eV": 0.584, "15 eV": 1.96, "20 eV": 6.15, "30 eV": 12.9, "50 eV": 19.1, "70 eV": 20.9, "100 eV": 20.9, "200 eV": 17.4, "500 eV": 10.8, "1000 eV": 6.69}, "its_peak": {"eV": 84, "Å²": 21.1}, "BEB_rate_coefficient_for_Maxwellian_electrons_m³_per_s": {"kT = 2 eV": {"value": 3.6e-16, "with_the_methods'_highest_and_lowest_ionisation_energies": [3.5e-16, 5e-16]}, "kT = 3 eV": {"value": 3.1e-15, "with_the_methods'_highest_and_lowest_ionisation_energies": [3e-15, 3.8e-15]}, "kT = 5 eV": {"value": 2.2e-14, "with_the_methods'_highest_and_lowest_ionisation_energies": [2.2e-14, 2.4e-14]}, "kT = 10 eV": {"value": 1.3e-13, "with_the_methods'_highest_and_lowest_ionisation_energies": [1.3e-13, 1.3e-13]}}, "on_G₀W₀'s_levels": {"G₀W₀_levels_[binding_eV,kinetic_eV,electrons,make-up]": [[9.8, 67.4, 4, "72% O 2p"], [10.2, 54.6, 2, "65% O 2p"], [10.6, 55.4, 2, "53% O 2p"], [12.8, 36.2, 4, "54% C 2p, 32% H 1s"], [12.8, 39.2, 4, "48% C 2p, 34% H 1s"], [13.5, 42.1, 2, "45% C 2p, 31% O 2p"], [13.5, 66.6, 2, "34% C 2p, 28% O 2p"], [14.0, 28.7, 4, "58% C 2p, 38% H 1s"], [14.8, 41.0, 2, "63% C 2p, 20% H 1s"], [14.8, 45.8, 2, "62% C 2p, 20% H 1s"], [15.0, 70.4, 2, "45% C 2p"], [15.3, 43.3, 2, "49% C 2p, 22% O 2p"], [16.0, 49.7, 4, "57% C 2p, 21% H 1s"], [17.2, 204.8, 2, "63% Zn 3d"], [17.5, 303.9, 4, "100% Zn 3d"], [17.6, 248.2, 4, "81% Zn 3d"], [19.2, 43.3, 2, "27% H 1s, 25% C 2s"], [19.6, 71.7, 2, "21% C 2s, 20% H 1s"], [22.6, 35.9, 4, "48% C 2s, 33% H 1s"], [24.4, 43.6, 4, "50% C 2s, 22% H 1s"], [29.8, 68.2, 4, "62% O 2s"], [90.9, 150.4, 6, "100% Zn 3p", "DFT's"], [138.1, 78.7, 2, "99% Zn 3s", "DFT's"], [279.8, 435.5, 12, "99% C 1s", "DFT's"], [522.1, 793.9, 4, "100% O 1s", "DFT's"]], "BEB_cross_section_Å²": {"10 eV": 0.0339, "12 eV": 0.653, "15 eV": 2.54, "20 eV": 7.33, "30 eV": 14.6, "50 eV": 21.2, "70 eV": 23.1, "100 eV": 23.1, "200 eV": 19.2, "500 eV": 11.9, "1000 eV": 7.42}, "its_peak": {"eV": 83, "Å²": 23.3}, "BEB_rate_coefficient_for_Maxwellian_electrons_m³_per_s": {"kT = 2 eV": 4.2e-16, "kT = 3 eV": 3.7e-15, "kT = 5 eV": 2.6e-14, "kT = 10 eV": 1.5e-13}, "agreement": "Its first level, at 9.78 eV, is 3% above ωB97M-V's vertical ionisation energy. Its peak is 10% above that on Hartree–Fock's levels, and its rate at kT = 3 eV is 19% above theirs."}, "in_ωB97M-V": {"dipole_moment_D": 1.53, "mean_polarisability_Å³": 15.9}, "atoms_in_ωB97X-D3(BJ)_Å": "Zn 0.000 0.000 0.000; C 0.065 -2.796 -1.655; C 0.581 -1.493 -2.262; C -0.488 -0.801 -3.106; O 1.079 -0.626 -1.260; H 0.846 -3.266 -1.038; H -0.812 -2.598 -1.009; H -0.248 -3.512 -2.431; H 1.440 -1.731 -2.918; H -1.378 -0.574 -2.488; H -0.100 0.144 -3.514; H -0.820 -1.435 -3.944; C -0.759 2.988 1.036; C -1.695 1.801 1.257; C -2.758 1.710 0.164; O -0.967 0.591 1.363; H 0.007 3.023 1.826; H -0.246 2.896 0.060; H -1.307 3.944 1.036; H -2.207 1.939 2.228; H -3.406 0.836 0.333; H -3.388 2.613 0.131; H -2.281 1.600 -0.828", "run_times": ["ωB97X-D3(BJ) relaxations of a neutral species, with its vibrations, and its single points in four functionals and with spin–orbit coupling, and its ions at that structure, its Hartree–Fock orbitals and its dipole in small fields, in PySCF (23 atoms): 1,901 s on 8 vCPUs (AMD EPYC).", "ωB97X-D3(BJ) single points of a neutral and its cation, with the neutral's Hartree–Fock orbitals and G0W0 levels, in PySCF (23 atoms): 513 s on 8 vCPUs (AMD EPYC)."]}